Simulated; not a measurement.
{"formula": "ScTaO4", "space_group": "Pnc2", "property": "effective masses", "method": {"name": "r²SCAN without spin–orbit coupling or phonons, as the bare bands' conductivity masses, averaged over each edge's carriers at 300 K", "program": "The DFT code and BoltzTraP2 26.3.1", "known_error": "We have no test on bands as narrow as its holes', whose masses depend strongly on the functional, and whose real carriers often hop as small polarons, while in our tests the electrons' masses of 12 semiconductors were 8% off HSE06's."}, "notes": ["A carrier's mass is the harmonic mean over directions.", "The distance to the next band is the least at one k-point, among the states within 0.1 eV of the edge.", "The remaining notes are on the crystal's structure and ground state.", "In a wide-gap oxide of Ti, V, Nb, Ta, Mo or W, the gap in r²SCAN is typically 0 to 15% below the measured edge of absorption, by our tests."], "values": {"electron_mass_mₑ": 1.6, "electron_masses_by_direction_mₑ": {"along c": 0.85, "along b": 2.5, "along a": 3.4}, "electron_density_of_states_mass_mₑ": 1.9, "effective_density_of_conduction_states_at_300_K_per_cm3": 6.4e+19, "conduction_bottom_at": "Γ", "distance_to_the_next_conduction_band_eV": 0.23, "hole_mass_mₑ": 4.8, "hole_masses_by_direction_mₑ": {"along c": 2.4, "along b": 8.2, "along a": 13}, "hole_density_of_states_mass_mₑ": 5.7, "effective_density_of_valence_states_at_300_K_per_cm3": 3.4e+20, "valence_top_at": "Γ", "distance_to_the_next_valence_band_eV": 0.01}, "structure": {"cell": {"a": 5.141, "b": 4.781, "c": 5.686}, "sites": [["Sc", "2a", 0, 0, 0], ["Ta", "2b", 0.5, 0, 0.354], ["O", "4c", 0.1862, 0.212, 0.2857], ["O", "4c", 0.342, 0.738, 0.5638]], "relaxed_in": "r²SCAN", "starting_structure": "a calculated one from the Alexandria database"}, "ground_state": {"method": "r²SCAN", "program": "dft", "energy_above_hull_meV_per_atom": 17, "magnetic_order": "none"}, "notes_on_the_results": {"notes": ["The remaining notes are on the crystal's structure and ground state.", "The crystal lies 17 meV per atom above another structure of this formula, one from the Materials Project in space group P2/c."]}, "run_times": {"this_property": ["r²SCAN single point with band energies (12 atoms, 72 k-points, bands at 75 k-points): 16 s on 4 vCPUs (AMD EPYC).", "r²SCAN single point with band energies, 4 runs (12 atoms, 72 k-points): from 10 s (bands at 268 k-points) to 11 s (bands at 320 k-points) on 16 vCPUs (AMD EPYC), summing to 42 s.", "BoltzTraP2, band interpolation and Boltzmann transport (12 atoms, 6 bands, 577 irreducible k-points): 7 s on 4 vCPUs (AMD EPYC).", "Together these used 13 vCPU-minutes."]}}